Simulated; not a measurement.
{"what": "The passage of one C atom through monolayer h-BN with a divacancy.", "series": ["Non-metal atoms through monolayer h-BN with a divacancy (the atom changes)", "C atoms through openings in monolayer h-BN (the opening changes)", "C atoms through sheets with a divacancy (the sheet changes)"], "method": "Plane-wave PAW DFT in VASP 6.6.1, with Gaussian smearing of 0.01 eV, and a correction of the energy for the cell's dipole. Structures, and every value that names no other method, are from r²SCAN+rVV10 on Γ alone, at its own lattice constant. Structures, paths and vibrations are on quicker settings (450 eV, coarser grids and softer datasets), and the values under energies are single points at 500 eV. At each minimum and top the next lower total moment was tried too. So was the next higher, if the free guest and the empty sheet have that much, if moments were opposed, or if the gap for turning a spin was under 1.2 eV. Where a low-lying state had two or more unpaired electrons on separate atoms, one start with those opposed was tried as well. The values of HSE06+D3(BJ), rev-vdW-DF2, RPBE+D3(0) are single points at those structures, from r²SCAN+rVV10's lowest spin state and any of another total within 0.4 eV, and not their own minima or saddles. D3 is added by the library dftd3, with no three-body term. The periodic cell is neutral, with one guest, and the sheet free-standing, with no substrate or field. Spin is collinear, with no spin–orbit coupling. Energies are static, with no zero-point or thermal terms, except where they say so.", "search": "The learned potential PET-MAD-S 1.6 proposed the structures: it dropped the atom on up to ten spots of each face (or of one, where they're alike) and put it at 16 random places in the sheet, all within 2.5 Å of the defect's middle, and relaxed 1 way through, of which 1 had its minima relaxed in DFT. The minima and tops given here were then relaxed in r²SCAN+rVV10, with every atom free and the cell fixed, by our own optimiser. A hop's images were roughly relaxed across it, each with a spring to its proposed place, and its saddle was then converged with no spring. A saddle's order was tested only in the guest's own vibrations. The atom was also dropped into the widest channel in r²SCAN+rVV10 itself, and straight over the potential's best landing if that lay within the sheet and no other drop had reached it. The path is the lowest over all those hops, which may be joined through copies by symmetry. Hops that looked far lower than the highest weren't climbed. No path was tried on which the atom stays behind in place of one of the sheet's, or carries one away, so a lower route may exist.", "lab_check": "This kind missed its only measured barrier: r²SCAN+rVV10 gives 4.2 eV for H through flat graphene, four times the 1.0 eV that one lab infers for it (Sun et al., arXiv:1912.09220), perhaps of another process. H's binding to graphene is within 3% of a value inferred from its lifetime on graphite, and Si's bond in graphene's vacancy within 4% of its imaged length. Six of seven observed sites or moments are right. The exception is H on h-BN, which is seen on B in a thin film, and here rests unbonded. Nothing is checked for the chalcogenides, or for a barrier at a defect.", "known_errors": "The search can miss a lower path or minimum. Two random cases that were searched again, harder and from another seed, gave the same within 1 meV, which is too few to say how often. The cell's size is still untested for atoms. The other functionals are at the main one's lattice constant, so part of their spread is strain. In graphene and h-BN, RPBE gains about 0.8 eV for each Å by which the sheet's bonds lengthen in all, which can be most of a low barrier, and rev-vdW-DF2 a third of that. ", "definitions": "A minimum counts if the guest has pulled none of the sheet's atoms from its place and lies within 3.3 Å of the defect's axis, or else only where no other was found. A landing is the lowest such one that an atom dropped from that side relaxed into, which can lie within the sheet, or any lower one on the paths at over 0.5 Å from the middle on that side, if the way from there has the same top. A barrier is the path's top over that landing, so it leaves out the energy to get away again afterwards. The binding energy is the free atom's and the empty sheet's, less that of the deepest minimum that counts, which needn't lie on the path. A height is over the sheet's middle plane, as that lies about the atom. ", "empty_sheet": {"cell": "B35N35", "lattice_constant_A": 2.498, "faces_are_alike": true, "widest_straight_channel_radius_to_the_nuclei_A": 1.8, "buckling_A": 0.03, "cell_moment_muB": 0, "gap_between_the_cells_levels_at_Γ_eV": {"r²SCAN+rVV10": 2.36, "HSE06+D3(BJ)": 3.51}, "about": "It was relaxed from the lowest form that an earlier search, in our DFT code, had found from starts near the plain cut. One whose atoms have hopped to other sites could be lower.", "largest_move_as_the_opening_relaxed_A": 0.34}, "free_atom_moment_muB": {"r²SCAN+rVV10": 2.0, "HSE06+D3(BJ)": 2.0, "rev-vdW-DF2": 2.0, "RPBE+D3(0)": 2.0}, "outcome": "There is no barrier to give, as no path gave a reliable top.", "energies": {"binding_energy_eV": {"r²SCAN+rVV10": 9.32, "HSE06+D3(BJ)": 9.59, "rev-vdW-DF2": 9.2, "RPBE+D3(0)": 8.84}, "deepest_minimum_over_an_adatom_on_the_perfect_sheet_eV": {"r²SCAN+rVV10": -8.25, "HSE06+D3(BJ)": -8.58, "rev-vdW-DF2": -8.05, "RPBE+D3(0)": -7.81}}, "agreement": {"binding_energy": "The 4 functionals span 0.75 eV (8% of r²SCAN+rVV10's value), and agree on the sign."}, "landing_from_above": {"height_A": 0.55, "nearest_neighbours_A": {"N": [1.39, 1.39]}, "moment_in_the_guest's_paw_sphere_muB": 0.0, "guest_bader_charge_e": 0.89, "largest_move_of_a_sheet_atom_A": 0.41, "cell_moment_muB": 0, "gap_between_the_cells_levels_at_Γ_eV": {"r²SCAN+rVV10": 2.45, "HSE06+D3(BJ)": 3.34}}, "structures": {"about": "Cartesian positions in Å, from r²SCAN+rVV10, of the guest and then of 24 of the sheet's atoms about its way.", "cell": [[14.99, 0.0, 0.0], [-7.495, 12.982, 0.0], [0.0, 0.0, 14.0]], "empty": ["B -1.98 2.48 0.00", "N -0.88 1.57 0.00", "N -1.92 3.93 0.01", "B 1.91 -3.95 0.01", "B 0.84 -1.61 0.00", "N 1.96 -2.52 0.01", "B 1.81 0.07 0.00", "N 3.16 -0.43 0.00", "B 0.48 2.24 -0.01", "N 1.76 1.56 -0.01", "B -0.65 4.60 0.00", "N 0.55 3.78 -0.01", "B 3.23 -1.86 0.01", "B 4.38 0.32 0.00", "B 3.02 2.39 -0.01", "N -4.36 -0.31 0.00", "B -4.31 -1.74 -0.01", "N -3.00 -2.36 -0.01", "B -3.14 0.48 0.00", "N -1.80 -0.02 -0.01", "N -3.26 1.88 0.01", "B -0.56 -3.82 -0.01", "B -1.70 -1.53 -0.01", "N -0.47 -2.30 -0.01"], "landing_from_above": ["C -0.70 0.40 0.65", "B -1.92 2.52 0.16", "N -0.70 1.75 0.31", "N -1.89 3.96 0.08", "B 1.89 -3.94 -0.04", "B 0.78 -1.60 -0.17", "N 1.91 -2.50 -0.05", "B 1.78 0.13 -0.17", "N 3.13 -0.41 -0.05", "B 0.59 2.43 0.10", "N 1.78 1.64 -0.11", "B -0.63 4.65 0.07", "N 0.61 3.90 0.06", "B 3.18 -1.84 -0.02", "B 4.36 0.33 -0.04", "B 3.05 2.43 -0.11", "N -4.37 -0.34 0.08", "B -4.34 -1.78 0.07", "N -3.07 -2.47 0.06", "B -3.15 0.40 0.16", "N -1.86 -0.27 0.32", "N -3.17 1.83 0.16", "B -0.58 -3.86 -0.11", "B -1.81 -1.73 0.10", "N -0.53 -2.36 -0.11"]}, "run_times": ["r²SCAN+rVV10 relaxations of the perfect sheet's unit in VASP, at eight lattice constants (2 atoms): 412 s on 8 vCPUs (AMD EPYC).", "r²SCAN+rVV10 relaxation in VASP, with any trials of other spin states, 5 runs (70 to 71 atoms): 871 to 8,793 s each on 16 vCPUs (AMD EPYC, Intel Xeon).", "a search for resting places and paths, by the learned potential PET-MAD-S 1.6 (71 atoms): 160 s on 8 vCPUs (AMD EPYC).", "r²SCAN+rVV10 relaxation of one image across its path, in VASP, 3 runs (71 atoms): 641 to 1,115 s each on 16 vCPUs (AMD EPYC, Intel Xeon).", "r²SCAN+rVV10 search for the lowest crossing of two spin states, in VASP, 2 runs (71 atoms): 3,503 to 3,513 s each on 16 vCPUs (AMD EPYC).", "single points in VASP, with any trials of other spin states, by r²SCAN+rVV10, rev-vdW-DF2, RPBE+D3(0), 4 runs (70 to 71 atoms): 812 to 3,489 s each on 16 vCPUs (AMD EPYC, Intel Xeon).", "single points in VASP, with any trials of other spin states, by r²SCAN+rVV10, HSE06+D3(BJ), 4 runs (70 to 71 atoms): 473 to 1,084 s each on 32 vCPUs (AMD EPYC, Intel Xeon).", "single points in VASP, with any trials of other spin states, by r²SCAN+rVV10 (70 atoms): 1,752 s on 16 vCPUs (AMD EPYC).", "single points in VASP, with any trials of other spin states, by r²SCAN+rVV10, rev-vdW-DF2, RPBE+D3(0) (1 atoms): 445 s on 8 vCPUs (AMD EPYC).", "single points in VASP, with any trials of other spin states, by r²SCAN+rVV10, HSE06+D3(BJ) (1 atoms): 322 s on 8 vCPUs (AMD EPYC).", "single points in VASP, with any trials of other spin states, by r²SCAN+rVV10 (1 atoms): 150 s on 8 vCPUs (AMD EPYC)."]}